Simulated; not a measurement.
{"property": "how strain changes a point defect's energies", "host": "fcc Pt", "formula": "Pt", "defect": "Mo on a site of Pt", "symbol": "Mo_Pt", "method": "Plane-wave PAW DFT, in a supercell of 108 sites with 6×6×6 k-points, Methfessel–Paxton smearing of 0.2 eV and the defect's own symmetry, at 0 K and without vibrations, dispersion or spin–orbit coupling. It started on that site and was rattled and relaxed, and no other site was searched. PBEsol relaxed the atoms to 0.005 eV/Å without strain, and to 0.01 at each strain of the series. r²SCAN and RPBE each moved the atoms again, without strain. Each method has its own lattice and elastic constants, and its cutoff's middle is 390 eV in PBEsol, 570 eV in r²SCAN and 390 eV in RPBE. Each relaxed cell was searched for lower electronic states of that symmetry. A strained one starts from the unstrained structure and magnetic order, so another form may come lower under strain. Dipoles come from the stress less the perfect supercell's, averaged over the defect's own symmetry.", "known_error": "On about 4×4×4 k-points the main method (PBEsol, or RPBE in Fe, Co and Ni) missed 63 measured volumes of solutes and vacancies in elemental metals by just over 25% of their mean size on average, with every clear sign right, which narrowly fails a mark that was set beforehand. It was worst in iron and for both vacancies that were checked, whose contractions came out about twice the measured ones. No compound was checked. The series' departures from straight lines depend on the k-mesh, and are unsure.", "definitions": "Strain and stress are positive in tension. The conventional cell's a lies along x and its b in the plane of x and y, and tensors are listed as xx, yy, zz, yz, xz and xy. The elastic dipole is minus the formation energy's slope in the strain, with the atoms' chemical potentials fixed. The relaxation volume is that energy's slope in the pressure, where 1 Å³ is 6.24 meV/GPa. It's the crystal's change of volume at a fixed number of sites. An atom's listed neighbours are only its nearest, and may leave out bonds that are over about a tenth longer. Under biaxial strain the crystal is a film on the named plane with a free face, and under uniaxial stress a bar along the named direction with free sides, both by linear elasticity.", "notes": ["r²SCAN has no value for the defect, since the perfect supercell fell into another electronic state."], "host_crystal": {"space_group": "Fm-3m", "a_b_c_Å": {"PBEsol": [3.918, 3.918, 3.918], "r²SCAN": [3.94, 3.94, 3.94], "RPBE": [3.992, 3.992, 3.992]}, "volume_per_atom_Å3": {"PBEsol": 15.03, "r²SCAN": 15.29, "RPBE": 15.91}, "bulk_modulus_GPa": {"PBEsol": 288, "r²SCAN": 272, "RPBE": 231}, "elastic_constants_in_PBEsol_GPa": {"C11": 359, "C12": 253, "C44": 76}}, "structure_in_PBEsol": {"point_group_within_0.04_Å": "m-3m", "in_words": "One Mo has 12 Pt at 2.73 Å, and lies on a site of Pt, which in the perfect crystal has 12 neighbours at a mean 2.77 Å.", "nearest_atoms_Å": ["Mo 0.00 0.00 0.00", "Pt 1.93 1.93 0.00", "Pt 1.93 0.00 1.93", "Pt 1.93 0.00 -1.93", "Pt -1.93 1.93 0.00", "Pt -1.93 -1.93 0.00", "Pt 0.00 -1.93 -1.93", "Pt -1.93 0.00 1.93", "Pt 0.00 1.93 1.93", "Pt 0.00 -1.93 1.93", "Pt 1.93 -1.93 0.00", "Pt -1.93 0.00 -1.93", "Pt 0.00 1.93 -1.93"]}, "Bader_charges_and_volumes_in_PBEsol": "Mo +1.26 e and 11.8 Å³", "elastic_dipole_eV": {"PBEsol": [-0.5, -0.5, -0.5, 0.0, 0.0, 0.0], "RPBE": [-0.9, -0.9, -0.9, 0.0, 0.0, 0.0]}, "relaxation_volume_Å3": {"PBEsol": -0.3, "RPBE": -0.6}, "slopes_of_the_formation_energy": {"meV_per_%_of_biaxial_strain": {"(1 1 1)": {"PBEsol": 4, "RPBE": 7}}, "meV_per_%_of_strain_under_uniaxial_stress": {"[1 0 0]": {"PBEsol": 1, "RPBE": 2}}}, "agreement_of_the_methods": "Each of the defect's volumes and slopes has 2 methods. All are close to zero in every method.", "series_in_PBEsol": {"hydrostatic_pressure": {"volume_change_%": [-1.5, 0.0, 1.5], "pressure_GPa": [4.5, 0.0, -4.13], "defect": {"change_in_formation_energy_meV": [-8, 0, 8], "mean_distance_from_Mo_to_its_12_nearest_Pt_Å": [2.718, 2.729, 2.74]}}, "biaxial_strain_on_(1 1 1)": {"strain_%": [-2.0, -1.0, 0.0, 1.0, 2.0], "stress_GPa": [-8.05, -3.65, 0.0, 3.17, 6.1], "volume_change_per_unit_strain": 0.78, "defect": {"change_in_formation_energy_meV": [50, 11, 0, 20, 68], "mean_distance_from_Mo_to_its_12_nearest_Pt_Å": [2.716, 2.723, 2.729, 2.735, 2.74]}}, "uniaxial_stress_along_[1 0 0]": {"strain_%": [-1.0, 0.0, 1.0], "stress_GPa": [-1.44, 0.0, 1.56], "volume_change_per_unit_strain": 0.17, "defect": {"change_in_formation_energy_meV": [1, 0, 2], "mean_distance_from_Mo_to_its_12_nearest_Pt_Å": [2.728, 2.729, 2.73]}}}, "run_times": ["PBEsol relaxation, in the DFT code (108 atoms): 39 s on 32 vCPUs (AMD EPYC).", "PBEsol relaxation and search for lower states of the perfect supercell, in the DFT code (108 atoms): 134 s on 32 vCPUs (AMD EPYC).", "PBEsol relaxation and search for lower states, in the DFT code (108 atoms): 152 s on 32 vCPUs (AMD EPYC).", "PBEsol relaxations and searches for lower states under strain of the perfect supercell, in the DFT code, 3 runs (108 atoms): 250 to 913 s each on 32 vCPUs (AMD EPYC).", "PBEsol relaxations and searches for lower states under strain, in the DFT code, 3 runs (108 atoms): 443 to 1,692 s each on 32 vCPUs (AMD EPYC 9755, Intel Xeon).", "r²SCAN relaxation and search for lower states of the perfect supercell, in the DFT code (108 atoms): 487 s on 32 vCPUs (Intel Xeon).", "r²SCAN relaxation and search for lower states, in the DFT code (108 atoms): 2,365 s on 32 vCPUs (Intel Xeon).", "RPBE relaxation and search for lower states of the perfect supercell, in the DFT code (108 atoms): 155 s on 32 vCPUs (AMD EPYC).", "RPBE relaxation and search for lower states, in the DFT code (108 atoms): 773 s on 32 vCPUs (Intel Xeon)."]}